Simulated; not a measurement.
{"formula": "NaZn(SO4)F", "space_group": "C2/c", "property": "Seebeck coefficient against doping and temperature", "of": {"carriers": "holes"}, "method": {"name": "Boltzmann equation at a constant relaxation time, on HSE06's bands with spin–orbit coupling", "program": "The DFT code and BoltzTraP2 26.3.1", "known_error": "In our only tests with gaps over 1 eV in r²SCAN, on three oxides and TiCoSb, whose gaps reach 2.2 eV, it fell short of all 14 measured coefficients, typically by a third. Our tests had bands that were fitted to HSE06's levels at fewer k-points."}, "notes": ["Each mass is that of one parabolic band with as many holes and the same conductivity or Seebeck coefficient.", "The values without an axis are for grains of all orientations side by side. In so low a symmetry the axes are the conductivity's principal ones, which are found anew at each doping and temperature.", "While one sign of carrier conducts, the coefficient depends on how the relaxation time changes with energy, and not on its length. The second set of values has scattering in proportion to the density of states, which in doped crystals missed measurements by more, nearly always falling short, and sometimes had the wrong sign.", "Doping only moves the Fermi level in the static crystal's bands, which is crude at 10²¹ per cm³. Phonon drag and polarons are left out, and whether the crystal can be so doped or so heated isn't calculated.", "The remaining notes are on the crystal's structure and ground state.", "The gap in r²SCAN is typically 20 to 30% too narrow, by our tests."], "caution": "Some of these results are doubtful; see the notes after them.", "values": {"net_doping_per_cm3": [1e+18, 1e+19, 1e+20, 1e+21], "seebeck_coefficient_microvolt_per_K": {"300 K": [690, 492, 297, 128], "600 K": [788, 589, 392, 202], "900 K": [841, 643, 444, 250]}, "seebeck_coefficient_with_scattering_by_density_of_states_microvolt_per_K": {"300 K": [620, 422, 227, 54], "600 K": [716, 517, 320, 129], "900 K": [775, 577, 379, 184]}, "seebeck_coefficient_by_axis_microvolt_per_K": {"best conducting": {"300 K": [692, 493, 299, 129], "600 K": [788, 590, 392, 202], "900 K": [840, 642, 443, 248]}, "second": {"300 K": [691, 493, 298, 123], "600 K": [779, 581, 383, 191], "900 K": [833, 635, 437, 242]}, "third": {"300 K": [684, 486, 293, 135], "600 K": [801, 603, 406, 219], "900 K": [856, 657, 459, 265]}}, "conductivity_over_relaxation_time_1e18_per_ohm_m_s": {"300 K": [0.0093, 0.093, 0.92, 7.7], "600 K": [0.0057, 0.057, 0.56, 5.0], "900 K": [0.0037, 0.037, 0.37, 3.4]}, "conductivity_over_relaxation_time_by_axis_1e18_per_ohm_m_s": {"best conducting": {"300 K": [0.012, 0.12, 1.2, 10], "600 K": [0.0076, 0.076, 0.75, 6.7], "900 K": [0.005, 0.05, 0.5, 4.6]}, "second": {"300 K": [0.01, 0.1, 1.0, 8.7], "600 K": [0.0061, 0.06, 0.6, 5.2], "900 K": [0.0038, 0.038, 0.38, 3.5]}, "third": {"300 K": [0.0054, 0.053, 0.52, 4.2], "600 K": [0.0034, 0.034, 0.33, 3.0], "900 K": [0.0024, 0.024, 0.24, 2.2]}}, "fermi_level_below_the_valence_band_top_eV": {"300 K": [-0.14, -0.08, -0.02, 0.06], "600 K": [-0.36, -0.24, -0.12, 0.01], "900 K": [-0.61, -0.43, -0.25, -0.06]}, "conductivity_mass_in_electron_masses": {"300 K": [3.0, 3.0, 3.1, 3.6], "600 K": [5.0, 5.0, 5.0, 5.7], "900 K": [7.5, 7.5, 7.6, 8.2]}, "seebeck_mass_in_electron_masses": {"300 K": [4.6, 4.6, 4.6, 4.9], "600 K": [4.9, 4.9, 4.9, 4.9], "900 K": [4.9, 4.9, 4.9, 4.9]}, "highest_power_factor_over_relaxation_time_1e10_W_per_m_K2_s": {"300 K": 13, "600 K": 20, "900 K": 21}, "doping_at_that_power_factor_per_cm3": {"300 K": 7e+20, "600 K": 1e+21, "900 K": 1e+21}, "seebeck_coefficient_at_that_power_factor_microvolt_per_K": {"300 K": 153, "600 K": 202, "900 K": 250}, "gap_of_these_bands_eV": 6.66}, "structure": {"cell": {"a": 6.638, "b": 8.617, "c": 7.083, "beta": 114.08}, "sites": [["Na", "4e", 0, 0.3356, 0.25], ["Zn", "4a", 0, 0, 0], ["S", "4e", 0, 0.6799, 0.25], ["O", "8f", 0.1067, 0.2216, 0.6446], ["O", "8f", 0.1654, 0.4218, 0.9054], ["F", "4e", 0, 0.0852, 0.25]], "relaxed_in": "r²SCAN", "starting_structure": "a calculated one from the Materials Project"}, "ground_state": {"method": "r²SCAN", "program": "dft", "energy_above_hull_meV_per_atom": 0, "magnetic_order": "none"}, "notes_on_the_results": {"notes": ["HSE06's levels were calculated at every k-point. A rough fit to them, from r²SCAN's bands, served only to choose the first of those k-points.", "The bands have a gap of 6.66 eV, against a gap of 5.32 eV in r²SCAN with spin–orbit coupling.", "Within 0.3 eV of their top, the valence bands have maxima at a point near k = (0.42, 0, −0.4) (2 valleys), at the zone-boundary point k = (0.5, 0.5, 0) (2 valleys, 0.09 eV lower), at Γ (one valley, 0.18 eV lower) and at a point near k = (0.36, 0, 0.32) (2 valleys, 0.24 eV lower). Here k is in the reciprocal axes of the conventional cell. Valleys with a barrier of under 15 meV between them count as one. Where two bands cross, the interpolation can make the crossing look like a valley.", "The sums count the calculated bands' states within 1.2 eV of the band edges, with BoltzTraP2's limit on the Fermi function's argument (fd._FD_XMAX) set to 60. For the second set, our script finds the mean squared velocity at each energy in bins of 0.005 meV, on up to eight randomly shifted k-meshes.", "BoltzTraP2 interpolated the bands from 197 k-points that symmetry leaves distinct, and misses further points near the edges by about 1 meV. As a check, the sums were repeated with those further points in the interpolation, with other random shifts. That changes the given tables of Seebeck coefficients and conductivities by 1% or less, with a coefficient's size taken as at least 86 μV/K and at most 500.", "The highest power factor is sought among the dopings of 10¹⁷ to 10²¹ per cm³ that give the coefficient the carriers' own sign, and leave the Fermi level within 0.5 eV of the gap. At 600 and 900 K it is still rising at one of those limits."]}, "run_times": {"this_property": ["r²SCAN+SOC single point with band energies, 6 runs (16 atoms, 48 k-points): from 10 s (bands at 10 k-points) to 38 s (bands at 116 k-points) on 16 vCPUs (AMD EPYC), summing to 2.4 min.", "Gaussian-process model of a hybrid's correction to the bands, 4 runs: 1 to 2 s each on 4 vCPUs (AMD EPYC), summing to 7 s.", "HSE06+SOC single point with band energies, 3 runs (16 atoms, 3×3×3 k-mesh, light settings): from 61 s (bands at 12 k-points) to 93 s (bands at 18 k-points) on 16 vCPUs (AMD EPYC), summing to 4.0 min.", "HSE06+SOC single point with band energies, 4 runs (16 atoms, 3×3×3 k-mesh, light settings): from 73 s (bands at 2 k-points) to 11 min (bands at 100 k-points) on 16 vCPUs (Intel Xeon), summing to 33 min.", "BoltzTraP2, band interpolation and Boltzmann transport, 2 runs (16 atoms, 8 bands): 25 s (237 irreducible k-points) and 26 s (197 irreducible k-points) on 4 vCPUs (AMD EPYC).", "BoltzTraP2, band interpolation and search for valleys (16 atoms, 8 bands, 197 irreducible k-points): 5 s on 4 vCPUs (AMD EPYC).", "Together these used 11 vCPU-hours."]}}